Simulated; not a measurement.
{"material": "PtSSe (Se–Pt–S from the bottom) on GaS, antiparallel", "series": ["One layer on GaS, antiparallel, on a common lattice: the upper layer changes", "PtSSe (Se–Pt–S from the bottom) on one layer, antiparallel, on a common lattice: the lower layer changes"], "method": "Plane-wave PAW DFT in VASP, with static nuclei and a dipole correction, for a free-standing stack. It's relaxed in r²SCAN+rVV10 at 480 eV and 12×12 k-points, and again in each of rev-vdW-DF2, optB86b-vdW and LDA, on that method's own lattice. The layers are strained to one lattice, at which their tensions cancel, so there is no moiré. HSE06-D3(BJ) gives single points on the r²SCAN+rVV10 structures, at 350 eV and 9×9 k-points. Levels are generalised Kohn–Sham ones, on the mesh and the lines of symmetry, or for HSE06 on its mesh and at the main method's edges and valleys. Spin–orbit coupling is left out unless it's named, and starts with spin were tried in r²SCAN+rVV10. Each layer's type of structure is assumed, and it may never have been made in that form. The whole upper layer is shifted along the cell's long diagonal, and at each shift only its mean place in the plane is held. Each stacking keeps its symmetry, which in the hollows is threefold. Barriers and stresses are read from a Fourier series through those energies and slopes. Real bilayers switch by moving their walls, so the barrier gives no coercive field. The FFT grids are set by hand, so that compared runs share them, and VASP warns wherever one is under its accurate size.", "definitions": "In the eclipsed stacking the facing anions lie over each other, and the hollow ones are a third and two thirds of the cell's long diagonal from it. A stacking's letters are its planes' sites from the bottom, with capitals for the anions and a space between layers. Two layers are parallel if the sites run the same way from the first plane of each to its second. The binding energy is against the layers alone on the same lattice, per area of one interface, and a spacing is between the facing planes of atoms. The potential's step is the electrostatic potential in the vacuum above less that below, and so is positive where the dipole points up. An electron's vacuum level is that much higher below than above. The polarisation is the dipole per area, which is ε₀ times the step. The moved electrons are those that cross the middle of a gap as the layers are put together.", "known_errors": ["Against measurements, r²SCAN+rVV10's mean absolute error, as a share of their mean, is 16% for the steps of BN's and four dichalcogenides' parallel stacks of 2 to 6 layers (chiefly Wang et al., arXiv:2108.07659, and Cao et al., arXiv:2407.20303; 14 values, mostly too low; 18% in changes between like cases, with 13 of 16 the right way; mark met); 2.8% for a BN bilayer's steps up to 1.7 GPa (arXiv:2609.30491; 5 values, mostly too high; 13% in changes between like cases, with 10 of 10 the right way; mark met); 6% for the splittings at K between the layers of WSe₂ (2 values; 36% in changes between like cases, with 1 of 1 the right way; mark met); 7% for bilayers' shear modes (10 values, mostly too low; 29% in changes between like cases, with 4 of 4 the right way; mark met); 6% for their breathing modes (7 values, mostly too low; 48% in changes between like cases, with 5 of 5 the right way; mark met); 51% for a shear wall's width in WS₂ (Weston et al., arXiv:1911.12664, who don't define it; 1 value, too high; mark missed); 0.3% for hexagonal layers' lattice constants, against their bulk crystals' (11 values, mostly too high; 2.2% in changes between like cases, with 53 of 53 the right way; mark met); 1.6% for the distances between layers' middles, against their bulk crystals' (13 values, mostly too high; 3.4% in changes between like cases, with 67 of 67 the right way; mark met). The marks are our own, and were set beforehand.", "Barriers and binding energies weren't checked against measurements. In an early sample of these bilayers, the bridge's energy differs from the RPA's by 6% (40 cases, and 30% at worst) in r²SCAN+rVV10, and by 77% (40 cases, mostly above, and 124% at worst) in HSE06-D3(BJ). Neither the RPA nor HSE06-D3(BJ) has its own spacings, on which that energy depends steeply.", "The LDA has no long-range dispersion. Its binding energies in an early sample of bilayers differ from r²SCAN+rVV10's by 34% (144 cases, mostly below, and 50% at worst).", "In an early sample, Quantum ESPRESSO differs from VASP by 7% (47 cases, mostly below, and at worst −9.9 against +1.9 mV) in the step, and 11% (56 cases, mostly below, and 18% at worst) in the bridge's energy. Each such percentage is the sum of the differences' sizes over the sum of the values'. A later case can differ by more than the sample's worst.", "A Janus layer's own step differs between the codes through Quantum ESPRESSO's potentials, which were made for PBE. In one MoSSe layer its step is 11% under VASP's with PseudoDojo's and 5% over with SG15's, while harder potentials move VASP's by under 2%.", "Band edges and gaps weren't checked against measurements. These methods' gaps, HSE06's included, are usually under a free layer's quasiparticle gap."], "layers_from_the_bottom": [{"layer": "GaS", "structure": "of GaSe's type", "r²SCAN+rVV10": {"own_lattice_constant_A": 3.576, "strain_percent": 0.4, "size_of_its_own_step_V": 0.0}}, {"layer": "PtSSe (Se–Pt–S from the bottom)", "structure": "octahedral (T)", "r²SCAN+rVV10": {"own_lattice_constant_A": 3.607, "strain_percent": -0.44, "size_of_its_own_step_V": 0.737}}], "symmetry": "The two hollow stackings aren't related by symmetry, so they can differ in energy, and their dipoles needn't be opposite.", "lattice_constant_A": {"r²SCAN+rVV10": 3.591, "rev-vdW-DF2": 3.614, "optB86b-vdW": 3.608, "LDA": 3.562}, "binding_energy_in_the_lower_hollow_meV_per_A2": {"r²SCAN+rVV10": 16.23, "LDA": 9.38}, "stackings": {"first hollow": {"sites": "AbbA BaC", "spacing_A": {"r²SCAN+rVV10": 3.236, "rev-vdW-DF2": 3.163, "optB86b-vdW": 3.16, "LDA": 3.054}, "potential's_step_mV": {"r²SCAN+rVV10": -793.5, "rev-vdW-DF2": -782.7, "optB86b-vdW": -783.4, "LDA": -755.8, "HSE06-D3(BJ)": -819.2}, "upward_force_left_on_the_upper_layer_eV_per_A_per_cell": {"HSE06-D3(BJ)": -0.097}, "electrons_moved_up_1e12_per_cm2": {"r²SCAN+rVV10": [1.69]}, "shear_mode_of_rigid_layers_per_cm": {"r²SCAN+rVV10": 14.6, "rev-vdW-DF2": 14.4, "optB86b-vdW": 14.5, "LDA": 15.2}, "breathing_mode_of_rigid_layers_per_cm": {"r²SCAN+rVV10": 28.2, "rev-vdW-DF2": 28.5, "optB86b-vdW": 28.8, "LDA": 29.0}, "gap_eV": {"r²SCAN+rVV10": 1.738, "rev-vdW-DF2": 1.505, "rev-vdW-DF2 with spin–orbit coupling": 1.344, "optB86b-vdW": 1.512, "LDA": 1.449, "HSE06": 2.264}, "valence_and_conduction_edges_against_the_vacuum_above_eV": {"r²SCAN+rVV10": [-6.642, -4.904], "rev-vdW-DF2": [-6.541, -5.036], "rev-vdW-DF2 with spin–orbit coupling": [-6.418, -5.074], "optB86b-vdW": [-6.495, -4.983], "LDA": [-6.476, -5.027], "HSE06": [-6.914, -4.65]}, "their_places": {"r²SCAN+rVV10": ["0.20 of the way from Γ to K, with 7% and 93% on the layers from the bottom", "0.77 of the way from Γ to K, with 1% and 99% on the layers from the bottom"], "rev-vdW-DF2 with spin–orbit coupling": ["0.27 of the way from Γ to M, with 3% and 97% on the layers from the bottom", "0.79 of the way from Γ to K, with 2% and 98% on the layers from the bottom"], "HSE06": ["0.03 of the way from Γ to K, with 0% and 100% on the layers from the bottom", "0.77 of the way from Γ to K, with 1% and 99% on the layers from the bottom"]}}, "second hollow": {"sites": "AbbA CbA", "energy_over_the_first_hollow_meV_per_cell": {"r²SCAN+rVV10": 5.49, "rev-vdW-DF2": 0.41, "optB86b-vdW": 0.63, "LDA": 3.89, "HSE06-D3(BJ)": -1.86}, "spacing_A": {"r²SCAN+rVV10": 3.207, "rev-vdW-DF2": 3.091, "optB86b-vdW": 3.098, "LDA": 2.953}, "potential's_step_mV": {"r²SCAN+rVV10": -851.4, "rev-vdW-DF2": -848.9, "optB86b-vdW": -847.3, "LDA": -843.7, "HSE06-D3(BJ)": -873.4}, "upward_force_left_on_the_upper_layer_eV_per_A_per_cell": {"HSE06-D3(BJ)": -0.099}, "electrons_moved_up_1e12_per_cm2": {"r²SCAN+rVV10": [3.09]}, "shear_mode_of_rigid_layers_per_cm": {"r²SCAN+rVV10": 14.3, "rev-vdW-DF2": 15.7, "optB86b-vdW": 15.6, "LDA": 17.0}, "breathing_mode_of_rigid_layers_per_cm": {"r²SCAN+rVV10": 25.2, "rev-vdW-DF2": 25.1, "optB86b-vdW": 25.4, "LDA": 24.1}, "gap_eV": {"r²SCAN+rVV10": 1.788, "rev-vdW-DF2": 1.519, "rev-vdW-DF2 with spin–orbit coupling": 1.389, "optB86b-vdW": 1.536, "LDA": 1.518, "HSE06": 2.289}, "valence_and_conduction_edges_against_the_vacuum_above_eV": {"r²SCAN+rVV10": [-6.648, -4.86], "rev-vdW-DF2": [-6.542, -5.023], "rev-vdW-DF2 with spin–orbit coupling": [-6.422, -5.033], "optB86b-vdW": [-6.498, -4.961], "LDA": [-6.463, -4.945], "HSE06": [-6.922, -4.634]}, "their_places": {"r²SCAN+rVV10": ["0.20 of the way from Γ to K, with 8% and 92% on the layers from the bottom", "0.46 of the way from Γ to M, with 3% and 97% on the layers from the bottom"], "rev-vdW-DF2 with spin–orbit coupling": ["0.24 of the way from Γ to K, with 8% and 92% on the layers from the bottom", "0.46 of the way from Γ to M, with 5% and 95% on the layers from the bottom"], "HSE06": ["0.03 of the way from Γ to K, with 0% and 100% on the layers from the bottom", "0.46 of the way from Γ to M, with 3% and 97% on the layers from the bottom"]}}, "bridge": {"sites": "midway between the hollows", "energy_over_the_first_hollow_meV_per_cell": {"r²SCAN+rVV10": 15.82, "LDA": 16.06, "HSE06-D3(BJ)": 20.96}, "spacing_A": {"r²SCAN+rVV10": 3.332, "LDA": 3.149}, "potential's_step_mV": {"r²SCAN+rVV10": -815.6, "LDA": -786.1, "HSE06-D3(BJ)": -841.1}, "upward_force_left_on_the_upper_layer_eV_per_A_per_cell": {"HSE06-D3(BJ)": -0.094}}, "eclipsed": {"sites": "AbbA AcB", "energy_over_the_first_hollow_meV_per_cell": {"r²SCAN+rVV10": 66.73, "optB86b-vdW": 66.69, "LDA": 57.09, "HSE06-D3(BJ)": 107.63}, "spacing_A": {"r²SCAN+rVV10": 3.847, "rev-vdW-DF2": 3.766, "optB86b-vdW": 3.758, "LDA": 3.728}, "potential's_step_mV": {"r²SCAN+rVV10": -782.1, "rev-vdW-DF2": -782.7, "optB86b-vdW": -785.8, "LDA": -744.5, "HSE06-D3(BJ)": -817.3}, "upward_force_left_on_the_upper_layer_eV_per_A_per_cell": {"HSE06-D3(BJ)": -0.082}}}, "sliding_between_the_hollows": {"change_in_the_step_from_the_first_to_the_second_mV": {"r²SCAN+rVV10": -57.9, "rev-vdW-DF2": -66.1, "optB86b-vdW": -63.9, "LDA": -87.9, "HSE06-D3(BJ)": -54.2}, "half_the_change_in_polarisation_pC_per_m": {"r²SCAN+rVV10": 0.256, "rev-vdW-DF2": 0.293, "optB86b-vdW": 0.283, "LDA": 0.389, "HSE06-D3(BJ)": 0.24}, "methods_agree_on_that_change's_sign": "yes", "methods_agree_on_the_lower_hollow": "no", "barrier_from_the_lower_hollow_meV_per_cell": {"r²SCAN+rVV10": 16.06, "LDA": 16.44}, "barrier_from_the_lower_hollow_meV_per_A2": {"r²SCAN+rVV10": 1.438, "LDA": 1.496}, "barrier_from_the_higher_hollow_meV_per_cell": {"r²SCAN+rVV10": 10.57, "LDA": 12.54}, "largest_shear_stress_out_of_the_lower_hollow_MPa": {"r²SCAN+rVV10": 318.0, "optB86b-vdW": 290.0, "LDA": 323.0}}, "r²SCAN+rVV10_along_the_long_diagonal": {"shift_from_the_eclipsed_stacking_A": [0.0, 1.037, 2.073, 2.591, 3.11, 3.628, 4.146, 5.183], "energy_meV_per_cell": [66.73, 41.8, 0.0, 8.07, 15.82, 12.31, 5.49, 43.57], "spacing_A": [3.847, 3.579, 3.236, 3.287, 3.332, 3.282, 3.207, 3.586], "potential's_step_mV": [-782.1, -793.7, -793.5, -800.3, -815.6, -836.6, -851.4, -802.4]}, "r²SCAN+rVV10_structure_in_the_first_hollow": {"cell_A": [[3.1097, -1.7954, 0.0], [3.1097, 1.7954, 0.0], [0.0, 0.0, 25.0]], "fractional_positions": {"S": "0.0000 0.0000 0.2925; 0.0000 0.0000 0.4756; 0.6667 0.6667 0.7089", "Ga": "0.3333 0.3333 0.3353; 0.3333 0.3333 0.4328", "Se": "0.3333 0.3333 0.6051", "Pt": "0.0000 0.0000 0.6595"}}, "run_times": ["r²SCAN+rVV10 relaxation in VASP, 10 runs (3 to 4 atoms): 97 to 464 s each on 8 vCPUs (AMD EPYC, Intel Xeon).", "r²SCAN+rVV10 relaxation in VASP, 10 runs (4 to 7 atoms): 309 to 2,468 s each on 16 vCPUs (AMD EPYC, Intel Xeon).", "r²SCAN+rVV10 single point and bands in VASP, 2 runs (7 atoms): 203 to 328 s each on 32 vCPUs (AMD EPYC).", "r²SCAN+rVV10 single points in VASP, 2 runs (7 atoms): 731 to 870 s each on 16 vCPUs (AMD EPYC, Intel Xeon).", "rev-vdW-DF2 relaxation in VASP, 13 runs (3 to 7 atoms): 45 to 507 s each on 8 vCPUs (AMD EPYC, Intel Xeon).", "rev-vdW-DF2 relaxation in VASP, 5 runs (7 atoms): 239 to 428 s each on 16 vCPUs (AMD EPYC, Intel Xeon).", "rev-vdW-DF2 single point and bands in VASP, 2 runs (7 atoms): 198 to 228 s each on 16 vCPUs (AMD EPYC).", "rev-vdW-DF2 single point and bands with spin–orbit coupling in VASP, 2 runs (7 atoms): 816 to 861 s each on 32 vCPUs (AMD EPYC).", "rev-vdW-DF2 single points in VASP, 2 runs (7 atoms): 526 to 619 s each on 8 vCPUs (AMD EPYC, Intel Xeon).", "optB86b-vdW relaxation in VASP, 13 runs (3 to 7 atoms): 40 to 408 s each on 8 vCPUs (AMD EPYC, Intel Xeon).", "optB86b-vdW relaxation in VASP, 5 runs (7 atoms): 248 to 428 s each on 16 vCPUs (AMD EPYC, Intel Xeon).", "optB86b-vdW single point and bands in VASP, 2 runs (7 atoms): 159 to 166 s each on 16 vCPUs (AMD EPYC).", "optB86b-vdW single points in VASP, 2 runs (7 atoms): 579 to 650 s each on 8 vCPUs (AMD EPYC, Intel Xeon).", "LDA relaxation in VASP, 13 runs (3 to 7 atoms): 42 to 272 s each on 8 vCPUs (AMD EPYC, Intel Xeon).", "LDA relaxation in VASP, 5 runs (7 atoms): 208 to 790 s each on 16 vCPUs (AMD EPYC, Intel Xeon).", "LDA single point and bands in VASP, 2 runs (7 atoms): 138 to 158 s each on 16 vCPUs (AMD EPYC).", "LDA single points in VASP, 2 runs (7 atoms): 463 to 748 s each on 8 vCPUs (AMD EPYC).", "HSE06-D3(BJ) single point in VASP, 4 runs (7 atoms): 1,346 to 2,421 s each on 32 vCPUs (AMD EPYC, Intel Xeon).", "r²SCAN+rVV10 single points with spin in VASP, 2 runs (7 atoms): 539 to 743 s each on 16 vCPUs (AMD EPYC).", "r²SCAN+rVV10 single points of the layers, together and alone, in VASP, 2 runs (7 atoms): 361 to 899 s each on 16 vCPUs (AMD EPYC, Intel Xeon).", "r²SCAN+rVV10 relaxation in VASP (7 atoms): 567 s on 32 vCPUs (Intel Xeon)."]}